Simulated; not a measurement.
{"formula": "UBC", "space_group": "Cmcm", "property": "magnetic ground state among collinear orders", "method": {"name": "r²SCAN", "program": "dft", "known_error": "On compounds of Ce, Yb and the actinides in our tests, it told rightly whether a magnet has a net moment or is an antiferromagnet in 29 of 41, and gave moments to 30 of 43 that have no magnetic order."}, "notes": ["The moments are spins alone, and a site's is that within a sphere whose radius is about 0.4 of its atom's shortest bond.", "The values with spin–orbit coupling rest on a further run, with no atom moved and the spins started along c. All the others leave it out.", "A partly filled 5f shell has several states in r²SCAN, and a calculation can end in one that is up to 0.1 eV per atom above the lowest, with another gap and another ranking of the magnetic orders. In our tests, r²SCAN's volumes for metals with moments on uranium ran from 4% too small to 7% too large. In our tests against measurement, r²SCAN bound uranium's carbides too weakly, by 0.05 to 0.3 eV per atom, and most where they have least carbon.", "The moments on uranium are the spins alone, without the orbital moment, which opposes the spin and is usually as large or larger. The real moments on uranium, and their order, may be quite different, and in many such metals they vanish.", "The fillings of the 5f orbitals in these states weren't compared, so some of the difference between them may not be a coupling of the spins.", "DFT can miss strong correlation in the 5f bands of uranium, so the real states at the Fermi level may be quite different.", "r²SCAN can give a metal moments that are too large, or that the real one lacks, and can choose the wrong order."], "caution": "Some of these results are doubtful; see the notes after them.", "values": {"magnetic_order": "antiferromagnetic", "kind_of_order_is_decided_in_this_method": true, "net_moment_μB_per_formula_unit": 0.0, "site_moments_μB": {"U": [0.96, -0.96]}, "with_spin_orbit": {"sizes_of_spin_moments_μB": {"U": 0.8}}, "without_it_on_the_same_k_points": {"sizes_of_spin_moments_μB": {"U": 0.96}}, "list_of_orders": [{"order": "the ground state's order (spins opposed in none of the U–U pairs at 3.32 Å, 2/3 at 3.65 Å, none at 3.71 Å and all at 4.93 Å)", "energy_meV_per_magnetic_atom": -30}, {"order": "spins opposed in none of the U–U pairs at 3.32 Å, 2/3 at 3.65 Å, all at 3.71 Å and all at 4.93 Å", "energy_meV_per_magnetic_atom": -29}, {"order": "spins opposed in none of the U–U pairs at 3.32 Å, 2/3 at 3.65 Å, none at 3.71 Å and none at 4.93 Å", "energy_meV_per_magnetic_atom": -25}, {"order": "spins opposed in none of the U–U pairs at 3.32 Å, 2/3 at 3.65 Å, all at 3.71 Å and none at 4.93 Å", "energy_meV_per_magnetic_atom": -14.6}, {"order": "spins opposed in all of the U–U pairs at 3.32 Å, 1/3 at 3.65 Å, half at 3.71 Å and all at 4.93 Å", "energy_meV_per_magnetic_atom": -0.7}, {"order": "parallel spins", "energy_meV_per_magnetic_atom": 0}]}, "structure": {"cell": {"a": 3.658, "b": 12.001, "c": 3.321}, "sites": [["U", "4c", 0, 0.1385, 0.25], ["B", "4c", 0, 0.4649, 0.25], ["C", "4c", 0, 0.3342, 0.25]], "relaxed_in": "r²SCAN", "starting_structure": "a calculated one from the Materials Project"}, "measured": ["Measurements find no magnetic order, down to 4.2 K, by magnetic susceptibility (from a paper on the web site osti.gov)."], "ground_state": {"method": "r²SCAN", "program": "dft", "energy_above_hull_meV_per_atom": 0}, "notes_on_the_results": {"notes": ["By their coarse meshes of k-points, the list's energies can be several meV off.", "Spins are parallel out to 3.32 Å, and opposed in half of the U–U pairs at 3.64 Å and in all at 3.66 Å. The spins form (110) layers 1.0 to 2.5 Å apart, two up and two down.", "This is the lowest state found from ten collinear starts. The list's distances and energies, per U, are from rougher runs with fewer k-points, on the structure relaxed from parallel spins. With the two compared states relaxed and with the full k-points, this state lies 23 meV per U below parallel spins. The list leaves out further states, from −11.8 up."]}}